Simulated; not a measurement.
{"formula": "RbNaInF5", "space_group": "C2/c", "property": "electric field gradients and quadrupole couplings", "method": {"name": "r²SCAN", "program": "dft", "known_error": "In our tests on 74 crystals, 83 quadrupole couplings of various elements lay typically 10% from the measured ones, and within 25% four times in five, though small ones can be far off."}, "notes": ["The gradients are for atoms at rest. Vzz is the tensor's principal value of largest size. A coupling is the size of eQVzz/h, for the isotope's tabulated quadrupole moment Q (Stone, IAEA, INDC(NDS)-0833, 2021). A site's number counts its element's sites in the structure's order.", "Spin–orbit coupling is left out, which can move the gradients at and beside In. In our tests it moved some heavy elements' by next to nothing, and Bi's in Bi₂Se₃ by over half.", "The remaining notes are on the crystal's structure and ground state.", "The gap of a halide in r²SCAN is typically 25 to 35% too narrow, by our tests."], "structure": {"cell": {"a": 7.158, "b": 10.484, "c": 8.038, "beta": 108.89}, "sites": [["Rb", "4e", 0, 0.3348, 0.25], ["Na", "4e", 0, 0.6814, 0.25], ["In", "4a", 0, 0, 0], ["F", "4e", 0, 0.062, 0.25], ["F", "8f", 0.0883, 0.1833, 0.5843], ["F", "8f", 0.2074, 0.4463, 0.9356]], "relaxed_in": "r²SCAN", "starting_structure": "a calculated one from the Alexandria database"}, "values": {"sites": {"Rb": {"Vzz_1e21_V_per_m2": 5.62, "asymmetry": 0.61, "isotope": "87Rb", "quadrupole_coupling_size_MHz": 18.2, "highest_NQR_line_MHz": 9.63}, "Na": {"Vzz_1e21_V_per_m2": 1.04, "asymmetry": 0.16, "isotope": "23Na", "quadrupole_coupling_size_MHz": 2.62, "highest_NQR_line_MHz": 1.32}, "In": {"Vzz_1e21_V_per_m2": 7.52, "asymmetry": 0.09, "Vzz_axis": "towards a neighbouring F", "isotope": "115In", "quadrupole_coupling_size_MHz": 140, "highest_NQR_line_MHz": 23.4}, "F1": {"Vzz_1e21_V_per_m2": 9.55, "asymmetry": 0.29}, "F2": {"Vzz_1e21_V_per_m2": 7.8, "asymmetry": 0.08}, "F3": {"Vzz_1e21_V_per_m2": 7.82, "asymmetry": 0.06}}}, "ground_state": {"method": "r²SCAN", "program": "dft", "energy_above_hull_meV_per_atom": 43, "magnetic_order": "none"}, "notes_on_the_results": {"notes": ["Among the atoms of In, Vzz lies along 2 different directions.", "By Löwdin's projections, In's p orbital along the axis of Vzz holds 0.32 electrons, and the two across it 0.33 each on average. These counts move charge from anions to cations, so they compare only between sites with like neighbours, and to about 0.03 electron. In our tests an imbalance of under 0.2 electron followed the gradient poorly."]}, "run_times": {"this_property": ["r²SCAN single point with electric field gradients (16 atoms, 144 k-points): 9 s on 16 vCPUs (Intel Xeon).", "r²SCAN single point (16 atoms, 144 k-points): 10 s on 16 vCPUs (Intel Xeon).", "Together these used 5.1 vCPU-minutes."]}}